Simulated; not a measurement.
{"formula": "Fe3C", "space_group": "Pnma", "property": "relaxed structure and ground state", "method": {"name": "MS2", "program": "VASP 6.6.1", "in_general": "The crystal is relaxed with density functional theory in VASP, a plane-wave PAW code, using MS2, a meta-GGA functional, with spin. DFT starts from a learned potential's guess (PET-MAD or PET-OMat) where that lies near the starting structure, and from the starting structure too where the guess goes far. A few collinear magnetic orders are tried wherever a moment survives, and the relaxation keeps the starting symmetry unless such an order lowers it. All this is at 0 K, for perfectly ordered crystals, without zero-point energy, spin–orbit coupling, a Hubbard U or long-range dispersion forces. VASP gives the energies, forces and stresses, and our own optimiser moves the atoms and the cell, with the stress corrected for the finite cutoff. In our tests, runs on one structure settled in states up to 0.17 eV per atom apart, and volumes were up to 8% too small.", "caveats": ["In our tests on magnetic metals, MS2's runs in VASP on one structure settled in states up to 0.17 eV per atom apart."]}, "structure": {"cell": {"a": 5.135, "b": 6.502, "c": 4.463}, "sites": [["Fe", "4c", 0.0348, 0.25, 0.1543], ["Fe", "8d", 0.1723, 0.0602, 0.6673], ["C", "4c", 0.3814, 0.25, 0.9355]], "relaxed_in": "MS2", "starting_structure": "a measured one from the Crystallography Open Database", "before_relaxation": {"space_group": "Pnma", "cell": {"a": 5.092, "b": 6.741, "c": 4.527}, "sites": [["Fe", "4c", 0.0388, 0.25, 0.1578], ["Fe", "8d", 0.1834, 0.0689, 0.6656], ["C", "4c", 0.3764, 0.25, 0.9426]]}}, "values": {"volume_Å3_per_atom": 9.31, "density_g_per_cm3": 8.0, "formation_energy_eV_per_atom": 0.154, "band_gap_eV": 0.0, "magnetic_order": "ferromagnetic", "net_spin_moment_μB_per_formula_unit": 6.29, "largest_atomic_spin_moment_μB": 2.25}, "measured": ["Measured at an unlisted temperature: a = 5.092 Å, b = 6.741 Å and c = 4.527 Å (Fruchart et al., Journal of Solid State Chemistry, 1984; COD 1008725). The relaxed volume is 4.1% smaller. In the measured cell, the relaxed fractional coordinates put every atom within 0.09 Å of its measured place."], "notes_on_the_results": {"notes": ["Relaxed Fe₃C: space group Pnma, 16 atoms in the primitive cell, 9.31 Å³ per atom, 8.00 g/cm³", "Neighbours: Fe1 has 2 C at 1.99 and 2.03 Å (142° apart) and 12 Fe at 2.42 to 2.71 Å. Fe2 has 3 C (1 at 1.99, 1 at 2.03 and 1 at 2.28 Å, the nearest two 99° apart) and 11 Fe at 2.42 to 2.70 Å. C has 8 Fe (3 at 1.99, 3 at 2.03 and 2 at 2.28 Å).", "Formation energy: 0.154 eV per atom, from ferromagnetic bcc Fe (space group Im-3m) and graphite (space group P6_3/mmc).", "Magnetism: ferromagnetic, with a net moment of 6.29 μB per formula unit (μ₀M = 1.967 T). The moments within atomic spheres, whose radii are about 0.4 of each atom's shortest bond and so grow with it, are Fe1 2.25, Fe2 1.97, C −0.15 μB.", "This is the lowest state found from 15 collinear starts (two more did not converge). On the structure relaxed from parallel spins, rougher runs with fewer k-points give the states these energies in meV per Fe, by the share of pairs that are opposed: parallel, 0; none of Fe1–Fe2 at 2.42 Å, none of Fe2–Fe2 at 2.44 Å and all at 2.50 Å (0.8 to 2.1 μB on Fe), +66; all of Fe1–Fe2 at 2.42 Å, all of Fe2–Fe2 at 2.44 Å and none at 2.50 Å (1.6 μB on Fe), +80. With each relaxed and with the full k-points, the best other state lies 43 meV per Fe higher. The list leaves out further states, from +84 up.", "Band gap (MS2): none, so it is a metal. The density of states at the Fermi level, averaged over about 0.1 eV, is 0.55 per eV per atom. Its spin polarisation is 38%, in favour of the minority spin."]}, "run_times": {"this_calculation": ["VASP, MS2 single point, 2 runs (16 atoms, light settings): 14 min (36 k-points, spin-polarised) and 15 min (160 k-points) on 4 vCPUs.", "VASP, MS2 single point, 16 runs (16 atoms, spin-polarised): from 10 min to 2.6 h (both of those: 144 k-points, light settings) on 16 vCPUs, summing to 11 h.", "The learned potential PET-OMat, finite-difference Hessian to precondition DFT's relaxation, 3 runs (16 atoms): 10 to 13 s each on 4 vCPUs, summing to 36 s.", "VASP, MS2 relaxation, 2 runs (16 atoms, 144 k-points, spin-polarised): 57 min (6 steps) and 2.2 h (7 steps) on 16 vCPUs.", "VASP, MS2 relaxation (16 atoms, 144 k-points, spin-polarised, 6 steps): 98 min on 32 vCPUs (AMD EPYC).", "VASP, MS2 single point, with its SCF unconverged, 2 runs (16 atoms, 160 k-points, spin-polarised, light settings): 2.4 to 2.6 h each on 16 vCPUs (Intel Xeon).", "VASP, check of an input that wasn't run, unfinished: 1 s on 16 vCPUs (Intel Xeon).", "VASP, MS2 single point, unfinished (32 atoms, 80 k-points, spin-polarised, light settings): 6.0 h on 16 vCPUs (Intel Xeon).", "VASP, MS2 single point with band energies (16 atoms, 320 k-points, bands at 162 k-points, spin-polarised): 41 min on 16 vCPUs (AMD EPYC).", "Together these used 472 vCPU-hours."]}}